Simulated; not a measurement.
{"formula": "CuMgMn4O8", "space_group": "P1", "property": "magnetic ground state among collinear orders", "method": {"name": "r²SCAN+U (U = 3 eV on Cu and 1.7 eV on Mn)", "program": "dft", "known_error": "On oxides and halides with a U in our tests, it told rightly whether a magnet has a net moment or is an antiferromagnet in 158 of 184, missed measured ordered moments by 0.3 μB on average, and gave an order to 10 of 11 that really have none. Its competing phases and elements may have used any of our builds. Put on one zero, their energies agreed within 0.13 meV per atom in nine of ten, but about one magnetic run in fifty ended in another state."}, "notes": ["The moments are spins alone, and a site's is that within a sphere whose radius is about 0.4 of its atom's shortest bond.", "A label such as Mn4 counts that element's sites, in the structure's order.", "In our tests on ten oxides and oxychlorides of divalent Cu, the gap in r²SCAN with a U missed measured ones by 0.4 eV on average, and was from 1.0 too narrow to 0.4 too wide.", "Where Cu is beyond divalent, the gap and the moments can be false: r²SCAN with a U gave both to LaCuO₃, whose films are paramagnetic metals (Wang et al., arXiv:2504.07369, 2025).", "With a U, an order of the d orbitals can distort a crystal far more than it really does."], "caution": "Some of these results are doubtful; see the notes after them.", "values": {"magnetic_order": "ferrimagnetic", "kind_of_order_is_decided_in_this_method": true, "net_moment_μB_per_formula_unit": 7.0, "magnetisation_T": 0.54, "site_moments_μB": {"Cu": -0.68, "Mn4": 3.34, "Mn1": 3.93, "Mn3": -3.3, "Mn2": 2.76, "O7": 0.05, "O2": 0.04, "O1": -0.11, "O5": -0.08, "O8": -0.1, "O4": -0.09}, "list_of_orders_from_another_structure_or_filling": [{"order": "Cu opposed to Mn (spins opposed in all of the Cu–Mn pairs at 2.86 Å, none of the Mn–Mn pairs at 2.88 Å, all of the Cu–Mn pairs at 2.91 Å and none of the Mn–Mn pairs at 3.04 Å)", "energy_meV_per_magnetic_atom": -13.7}, {"order": "spins opposed in none of the Cu–Mn pairs at 2.86 Å, none of the Mn–Mn pairs at 2.88 Å, all of the Cu–Mn pairs at 2.91 Å and none of the Mn–Mn pairs at 3.04 Å", "energy_meV_per_magnetic_atom": -6.7}, {"order": "spins opposed in none of the Cu–Mn pairs at 2.86 Å, all of the Mn–Mn pairs at 2.88 Å, none of the Cu–Mn pairs at 2.91 Å and half of the Mn–Mn pairs at 3.04 Å", "energy_meV_per_magnetic_atom": -4.5}, {"order": "parallel spins", "energy_meV_per_magnetic_atom": 0}, {"order": "the ground state's order (spins opposed in all of the Cu–Mn pairs at 2.86 Å, all of the Mn–Mn pairs at 2.88 Å, all of the Cu–Mn pairs at 2.91 Å and half of the Mn–Mn pairs at 3.04 Å)", "energy_meV_per_magnetic_atom": 0.4}]}, "structure": {"cell": {"a": 5.767, "b": 5.779, "c": 6.064, "alpha": 118.22, "beta": 117.2, "gamma": 90.92}, "sites": [["Cu", "1a", 0, 0, 0], ["Mg", "1a", 0.6079, 0.3646, 0.2269], ["Mn", "1a", 0.3892, 0.6343, 0.7717], ["Mn", "1a", 0.5003, 0.9998, 0.5004], ["Mn", "1a", 0.9979, 0.9999, 0.5], ["Mn", "1a", 0.9999, 0.4978, 0.0002], ["O", "1a", 0.2107, 0.2497, 0.9859], ["O", "1a", 0.2479, 0.7757, 0.498], ["O", "1a", 0.2572, 0.2208, 0.5068], ["O", "1a", 0.272, 0.7797, 0.0725], ["O", "1a", 0.7256, 0.2216, 0.931], ["O", "1a", 0.7383, 0.7722, 0.4862], ["O", "1a", 0.7474, 0.2243, 0.4954], ["O", "1a", 0.793, 0.7511, 0.0168]], "relaxed_in": "r²SCAN+U (U = 3 eV on Cu and 1.7 eV on Mn)", "starting_structure": "a calculated one from the Materials Project"}, "ground_state": {"method": "r²SCAN+U", "program": "dft", "energy_above_hull_meV_per_atom": 36}, "notes_on_the_results": {"notes": ["By their coarse meshes of k-points, the list's energies can be several meV off.", "The runs in the list of orders had another structure, spin state or filling of the orbitals than the ground state, so their energies don't measure the coupling of its spins.", "The crystal's relaxation began in space group Cm with 14 atoms in the primitive cell, and didn't keep that symmetry.", "Learned potentials relaxed some other structures of this formula and put them higher, and DFT didn't calculate them, so one may still be lower.", "Spins are opposed in all of the Mn2–Mn3 pairs at 2.87 Å and in all of the Cu–Mn4 pairs at 2.88 Å.", "This is the lowest state found from 36 collinear starts. The list's distances and energies, per Cu or Mn atom, are from rougher runs with fewer k-points, on the structure to which parallel spins first relaxed. With the two compared states relaxed and with the full k-points, this state lies 32 meV per Cu or Mn atom below parallel spins. The order that is lowest in the list was relaxed too, and ended clearly higher. The list leaves out further states, from −3.7 up.", "This order ends lower than in the list, after a relaxation that strains the crystal by up to 1.3% and shifts atoms by up to 0.15 Å.", "Parallel spins gain 22 meV per Cu or Mn atom by a distortion that changes the crystal's symmetry, to which an opposed order led, and the comparison allows for that.", "The electrons with a U may settle in several states, and this is the lowest that a search found in this cell. The orbitals with a U have less symmetry than the starting structure, and the atoms were free to follow."]}}